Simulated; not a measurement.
{"formula": "Sr2CrMoO6", "space_group": "C2/m", "property": "surface energy and band edges", "of": {"face": "(1 1 1)", "termination": "2 O, with O at 1.20 Å beneath it as cut"}, "method": {"name": "r²SCAN+U (U = 1 eV on Cr and 2.7 eV on Mo) on a slab", "program": "dft", "known_error": "Magnets with a gap are untested, and on ten faces of other crystals ionisation energies were on average 0.8 eV too low in r²SCAN and 0.4 eV off in HSE06, and up to 1.7 and 1.1 too low. No slab in those tests had a U."}, "notes": ["Those differ slightly, which adds to the error of any difference between the runs, and can by itself fail a check.", "The slab was started in the crystal's magnetic order, and no other was tried at the face.", "The moments are sizes, for each element's outermost atoms, however deep those lie. Each is within a sphere whose radius is about 0.4 of its atom's shortest bond, so a change in that bond at the face changes the value by that alone.", "The cut parts a slightly buckled plane of atoms, and a face that ends in the whole plane can have very different values.", "The cut breaks 27.5 Sr–O (2.66 to 2.98 Å), 4.6 Cr–O (1.97 Å) and 4.6 Mo–O (1.90 Å) bonds per nm², for the two new faces together.", "The slab is bare and stoichiometric. A learned potential (PET-OMat) chose its cut and starting positions, from which r²SCAN+U relaxed it, with its middle held. A reconstruction may have been missed.", "The remaining notes are on the crystal's structure and ground state.", "The gap in r²SCAN+U may be too narrow, but a U on Mo or W can also open a gap in a crystal that is really a metal.", "r²SCAN+U can choose the wrong magnetic order, or give one to a crystal that really has none.", "With a U, an order of the d orbitals can distort a crystal far more than it really does."], "caution": "Some of these results are doubtful; see the notes after them.", "values": {"surface_energy_J_per_m2": 1.47, "ionisation_energy_eV": 4.53, "electron_affinity_eV": 3.75, "gap_at_face_eV": 0.78, "tensile_surface_stress_averaged_over_directions_N_per_m": 0.1, "outer_atoms_move_out_from_slab_middle_A": {"O": {"least": -0.3, "greatest": -0.1}}, "moment_within_spheres_of_topmost_atoms_μB": {"Cr": 2.15, "Mo": 0.42}, "their_moment_within_spheres_in_the_crystal_μB": {"Cr": 2.31, "Mo": 0.51}}, "structure": {"cell": {"a": 9.513, "b": 5.594, "c": 5.608, "beta": 126.12}, "sites": [["Sr", "4i", 0.2501, 0, 0.7479], ["Cr", "2a", 0, 0, 0], ["Mo", "2d", 0, 0.5, 0.5], ["O", "4i", 0.2541, 0, 0.2198], ["O", "8j", 0.0184, 0.2486, 0.2666]], "relaxed_in": "r²SCAN+U (U = 1 eV on Cr and 2.7 eV on Mo)", "starting_structure": "a calculated one from the Open Quantum Materials Database", "slab": {"atoms": 120, "thickness_A": 16.5, "surface_cell": {"a": 7.92, "b": 11.04, "gamma": 90.1}}}, "ground_state": {"method": "r²SCAN+U", "program": "dft", "energy_above_hull_meV_per_atom": 0, "magnetic_order": "antiferromagnetic"}, "notes_on_the_results": {"notes": ["A calculation of the band edges in HSE06 failed.", "The surface stress isn't converged with thickness: a thinner slab gives -0.4 N/m.", "In the slab's middle, the orbitals that have a U started from the crystal's own filling. Near its faces they went on from a thinner slab's, which had started from that too. The free atoms were slightly shaken. Some or all of the outer Mo ions ended in another filling than the crystal's. The outer ions' other fillings weren't searched, and one may lie lower.", "Another cut of this face, which the learned potential puts about as low or lower, wasn't calculated to the end or failed a check.", "The remaining notes are on the crystal's structure and ground state.", "The crystal's relaxation began in space group Fm-3m with 10 atoms in the primitive cell, and didn't keep that symmetry."]}, "run_times": {"this_property": ["The learned potential PET-OMat, first guess at the structure, which DFT may not use (20 atoms): 8 s on 4 vCPUs (Intel Xeon).", "The learned potential PET-OMat, screening and relaxations of candidate slabs, 4 runs: from 1.9 min (at most 96 atoms, 1 face) to 13 min (at most 200 atoms, 3 faces) on 16 vCPUs (AMD EPYC), summing to 21 min.", "r²SCAN+U relaxation in a fixed cell, 12 runs (spin-polarised): from 81 s (20 atoms, 144 k-points, 5 steps) to 15 min (100 atoms, 12 k-points, cell with vacuum, 9 steps) on 16 vCPUs (AMD EPYC), summing to 72 min.", "r²SCAN+U relaxation in a fixed cell (100 atoms, 28 k-points, spin-polarised, cell with vacuum, 8 steps): 15 min on 32 vCPUs (AMD EPYC).", "r²SCAN+U single point, 20 runs (spin-polarised): from 15 s (20 atoms, 144 k-points) to 23 min (100 atoms, 18 k-points, cell with vacuum) on 16 vCPUs (AMD EPYC), summing to 96 min.", "r²SCAN+U single point, 2 runs (100 atoms, 60 k-points, spin-polarised, cell with vacuum): 16 to 20 min each on 32 vCPUs (AMD EPYC).", "r²SCAN+U single point with band energies, 4 runs (spin-polarised): from 11 s (20 atoms, 80 k-points, bands at 1 k-point) to 12 min (100 atoms, 18 k-points, bands at 22 k-points, cell with vacuum) on 16 vCPUs (AMD EPYC), summing to 31 min.", "r²SCAN+U single point with band energies (20 atoms, 36 k-points, bands at 1 k-point, spin-polarised): 19 s on 4 vCPUs (AMD EPYC).", "HSE06 single point with band energies (20 atoms, 36 k-points, bands at 2 k-points, spin-polarised): 58 s on 16 vCPUs (AMD EPYC).", "PBEsol+U single point, 2 runs (20 atoms, 12 k-points, spin-polarised): 9 s each on 4 vCPUs (AMD EPYC).", "PBEsol+U search for the lowest filling of the orbitals (20 atoms, 12 k-points, spin-polarised, light settings): 34 s on 4 vCPUs (AMD EPYC).", "HSE06 single point with band energies (20 atoms, 36 k-points, bands at 2 k-points, spin-polarised): 3.8 min on 16 vCPUs (AMD EPYC).", "HSE06 single point, unfinished (80 atoms, 6 k-points, spin-polarised, cell with vacuum): 5.0 h on 32 vCPUs (AMD EPYC).", "HSE06 single point, unfinished, 2 runs (60 atoms, spin-polarised, cell with vacuum): 7.1 h (12 k-points) and 20 h (6 k-points) on 16 vCPUs (AMD EPYC).", "r²SCAN+U relaxation in a fixed cell (20 atoms, 900 k-points, spin-polarised, 4 steps): 57 min on 16 vCPUs (AMD EPYC).", "HSE06 single point (60 atoms, 6 k-points, spin-polarised, cell with vacuum): 74 min on 16 vCPUs (AMD EPYC).", "Together these used 715 vCPU-hours.", "These runs were for 6 cuts of its faces together."]}}